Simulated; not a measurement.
{"formula": "BaSi2", "space_group": "Pnma", "property": "electric field gradients and quadrupole couplings", "method": {"name": "r²SCAN", "program": "dft", "known_error": "In our tests on 74 crystals, 83 quadrupole couplings of various elements lay typically 10% from the measured ones, and within 25% four times in five, though small ones can be far off."}, "notes": ["The gradients are for atoms at rest. Vzz is the tensor's principal value of largest size. A coupling is the size of eQVzz/h, for the isotope's tabulated quadrupole moment Q (Stone, IAEA, INDC(NDS)-0833, 2021). A site's number counts its element's sites in the structure's order."], "caution": "Some of these results are doubtful; see the notes after them.", "structure": {"cell": {"a": 9.021, "b": 6.762, "c": 11.601}, "sites": [["Ba", "4c", 0.0141, 0.25, 0.1923], ["Ba", "4c", 0.3418, 0.25, 0.9048], ["Si", "4c", 0.1981, 0.25, 0.4666], ["Si", "4c", 0.4141, 0.25, 0.5897], ["Si", "8d", 0.1947, 0.0734, 0.6445]], "relaxed_in": "r²SCAN", "starting_structure": "a measured one from the Crystallography Open Database"}, "values": {"sites": {"Ba1": {"Vzz_1e21_V_per_m2": 2.22, "asymmetry": 0.59, "Vzz_axis": "at 51° to its shortest bond (to Si)", "isotope": "137Ba", "quadrupole_coupling_size_MHz": 12.7, "highest_NQR_line_MHz": 6.69}, "Ba2": {"Vzz_1e21_V_per_m2": 3.44, "asymmetry": 0.45, "Vzz_axis": "at 35° to its shortest bond (to Si)", "isotope": "137Ba", "quadrupole_coupling_size_MHz": 19.6, "highest_NQR_line_MHz": 10.2}, "Si1": {"Vzz_1e21_V_per_m2": 1.22, "asymmetry": 0.17}, "Si2": {"Vzz_1e21_V_per_m2": -1.98, "asymmetry": 0.25}, "Si3": {"Vzz_1e21_V_per_m2": 0.86, "asymmetry": 0.85}}}, "ground_state": {"method": "r²SCAN", "program": "dft", "energy_above_hull_meV_per_atom": 0, "magnetic_order": "none"}, "notes_on_the_results": {"notes": ["Where the asymmetry is near 1, Vzz's sign and axis say little.", "The remaining notes are on the crystal's structure and ground state.", "The crystal's relaxation moved far from the starting structure.", "At its size, the gap in r²SCAN is typically 20 to 40% too narrow, by our tests, and can be under half the real one."]}, "run_times": {"this_property": ["r²SCAN single point with electric field gradients (24 atoms, 60 k-points): 6 s on 16 vCPUs (AMD EPYC)."]}}